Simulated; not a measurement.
{"formula": "Ge3N4", "space_group": "P31c", "property": "electronic permittivity and Born charges", "method": {"name": "HSE06 perturbation theory, with the ions held, on the structure from r²SCAN", "program": "dft", "known_error": "In our tests of HSE06 on 19 crystals without moments, the electronic permittivity was typically 2% from the measured one, and at worst 35% too low."}, "notes": ["Those differ slightly, which adds to the error of any difference between the runs, and can by itself fail a check.", "The indices and the reflectance, at normal incidence, hold well below the gap and above the vibrations, and the polarisability is by Clausius and Mossotti's relation. A single permittivity is a mean over directions, and the single index and the reflectance follow from the mean electronic permittivity. The principal indices are listed lowest first, and the birefringence is their spread.", "Tensors have x along a and y in the plane of a and b, and a Born tensor is that of the atom at its site's listed position, with a row for each direction of the field. An element's sites are numbered in the structure's order.", "The structure's stability wasn't tested in HSE06.", "The remaining notes are on the crystal's structure and ground state.", "The gap in r²SCAN is typically 20 to 30% too narrow, by our tests."], "caution": "Some of these results are doubtful; see the notes after them.", "structure": {"cell": {"a": 8.215, "c": 5.94}, "sites": [["Ge", "6c", 0.0823, 0.5115, 0], ["Ge", "6c", 0.0859, 0.8326, 0.2963], ["N", "2a", 0, 0, 0.2972], ["N", "2b", "1/3", "2/3", 0.9391], ["N", "6c", 0.0032, 0.6835, 0.0428], ["N", "6c", 0.0447, 0.3884, 0.2722]], "relaxed_in": "r²SCAN", "starting_structure": "a calculated one from the Materials Project"}, "values": {"electronic_permittivity": 4.55, "refractive_index": 2.13, "principal_refractive_indices": [2.126, 2.136, 2.136], "birefringence": 0.01, "reflectance_below_the_gap": 0.131, "electronic_polarisability_Å3_per_formula_unit": 11.2, "electronic_permittivity_tensor": [[4.56, 0, 0], [0, 4.56, 0], [0, 0, 4.52]], "born_charges_e": [{"site": "Ge1", "mean": 3.36, "tensor": [[3.14, 0.12, 0.07], [-0.09, 3.65, 0.09], [0.29, 0.19, 3.31]]}, {"site": "Ge2", "mean": 3.4, "tensor": [[3.42, 0.08, -0.5], [0.02, 3.36, -0.31], [-0.13, -0.1, 3.42]]}, {"site": "N1", "mean": -2.55, "tensor": [[-2.99, -0.09, 0], [0.09, -2.99, 0], [0, 0, -1.67]]}, {"site": "N2", "mean": -2.43, "tensor": [[-2.91, -0.09, 0], [0.09, -2.91, 0], [0, 0, -1.48]]}, {"site": "N3", "mean": -2.56, "tensor": [[-2.46, 0.55, -0.39], [0.47, -2.34, -0.36], [-0.42, -0.29, -2.89]]}, {"site": "N4", "mean": -2.54, "tensor": [[-2.68, 0.61, 0.4], [0.62, -2.15, 0.43], [0.44, 0.32, -2.79]]}]}, "measured": ["Measured on Ge3N4 (Fd-3m): refractive index 2.4 (Brillouin scattering combined with laser ultrasonics)."], "ground_state": {"method": "r²SCAN", "program": "dft", "energy_above_hull_meV_per_atom": 0, "magnetic_order": "none"}, "notes_on_the_results": {"notes": ["The field's k-mesh was a little too coarse. So HSE06's response is corrected by two thirds of the change that r²SCAN shows from that mesh to a converged one, since HSE06's electronic permittivity changed by about that share in our tests. Uncorrected, the mean electronic permittivity is 4.50."]}, "run_times": {"this_property": ["HSE06 single point (28 atoms, 12 k-points): 18 s on 16 vCPUs (AMD EPYC).", "HSE06 DFPT permittivity and Born charges with their ground state (28 atoms, 12 k-points): 7.2 min on 16 vCPUs (AMD EPYC).", "r²SCAN DFPT permittivity and Born charges with their ground state (28 atoms, 12 k-points): 48 s on 16 vCPUs (AMD EPYC).", "r²SCAN DFPT permittivity and Born charges with their ground state (28 atoms, 80 k-points, 80-point k-mesh for the density and further k-points of its own for the field's response): 53 s on 16 vCPUs (AMD EPYC).", "Together these used 2.4 vCPU-hours."]}}